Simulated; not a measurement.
{"formula": "HfV2", "space_group": "Fd-3m", "property": "the elastic constants, and the bulk, shear and Young's moduli", "method": {"name": "small strains, starting from the crystal as relaxed in AM05", "program": "VASP 6.6.1", "run_in": "AM05", "as_run": ["VASP strained the relaxed crystal, in AM05."], "in_general": "The cell is strained slightly along each independent direction, its atoms are relaxed, and the elastic constants are read from the stresses, in the ground state's own method and magnetic order. The moduli are Hill's means for a dense polycrystal at 0 K. They say how a perfect crystal gives at first, and nothing of when it yields or breaks. Our DFT code, VASP or ABINIT gives the forces and stresses, and our own scripts fit the constants to them. Outside our DFT code they also relax the atoms, and they correct VASP's stress for its cutoff."}, "notes": ["VASP strained the relaxed crystal, in AM05."], "caution": "Some of these results are doubtful; see the notes after them.", "values": {"bulk_modulus_in_GPa": 154, "shear_modulus_in_GPa": 3, "Young's_modulus_in_GPa": 8}, "structure": {"origin_choice": 2, "cell": {"a": 7.218}, "sites": [["Hf", "8a", 0.125, 0.125, 0.125], ["V", "16d", 0.5, 0.5, 0.5]], "relaxed_in": "AM05", "starting_structure": "a measured one from the Crystallography Open Database"}, "notes_on_the_results": {"notes": ["Elastic constants in GPa (atoms relaxed under strains of about 2%): C₁₁ = 160, C₁₂ = 151, C₄₄ = 1.7.", "A polycrystal, by Hill's mean: bulk modulus 154 GPa, shear modulus 2.5 GPa, Young's modulus 7.5 GPa, Poisson's ratio 0.49. The stiffness against the strain ε₆ is so near zero that a small error could make the crystal unstable."], "on_the_method": {"caveats": ["The stiffness against the strain ε₆ is so near zero that a small error could make the crystal unstable."]}}, "run_times": {"this_calculation": ["The learned potential PET-OMat, finite-difference Hessian to precondition DFT's relaxation, 2 runs (6 atoms): 11 s each on 4 vCPUs (Intel Xeon).", "VASP, AM05 relaxation in a fixed cell for the elastic constants, 2 runs (6 atoms, 13×13×13 k-mesh): 4.2 min (2 steps) and 5.9 min (3 steps) on 16 vCPUs (Intel Xeon).", "Together these used 2.7 vCPU-hours."]}}